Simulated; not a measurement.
{"formula": "W5NiIr6", "space_group": "Immm", "property": "electric field gradients and quadrupole couplings", "method": {"name": "r²SCAN", "program": "our DFT code", "known_error": "These runs use's own PAW data, which differ from the ground state's."}, "notes": ["The gradients are for atoms at rest. Vzz is the tensor's principal value of largest size. A coupling is the size of eQVzz/h, for the isotope's tabulated quadrupole moment Q (Stone, IAEA, INDC(NDS)-0833, 2021). A site's number counts its element's sites in the structure's order.", "Spin–orbit coupling is left out, which can move the gradients at and beside W and Ir. In our tests it moved some heavy elements' by next to nothing, and Bi's in Bi₂Se₃ by over half.", "We haven't compared a gradient at W1, W2 and W3 with measurement, so the known error doesn't cover it."], "caution": "Some of these results are doubtful; see the notes after them.", "values": {"sites": {"W1": {"Vzz_1e21_V_per_m2": 5.46, "asymmetry": 0.27}, "W2": {"Vzz_1e21_V_per_m2": 3.57, "asymmetry": 0.52}, "W3": {"Vzz_1e21_V_per_m2": 4.74, "asymmetry": 0.05}, "Ni": {"Vzz_1e21_V_per_m2": -2.14, "asymmetry": 0.02, "isotope": "61Ni", "quadrupole_coupling_size_MHz": 8.38, "highest_NQR_line_MHz": 4.19}, "Ir1": {"Vzz_1e21_V_per_m2": -2.37, "asymmetry": 0.55, "Vzz_axis": "along c", "isotope": "191Ir", "quadrupole_coupling_size_MHz": 46.8, "highest_NQR_line_MHz": 24.6}, "Ir2": {"Vzz_1e21_V_per_m2": 3.99, "asymmetry": 0.53, "Vzz_axis": "along its bonds to Ni and W", "isotope": "191Ir", "quadrupole_coupling_size_MHz": 78.6, "highest_NQR_line_MHz": 41.1}}}, "structure": {"cell": {"a": 3.894, "b": 7.688, "c": 11.645}, "sites": [["W", "2a", 0, 0, 0], ["W", "4i", 0, 0, 0.3341], ["W", "4j", 0.5, 0, 0.1665], ["Ni", "2d", 0.5, 0, 0.5], ["Ir", "4h", 0, 0.2452, 0.5], ["Ir", "8l", 0, 0.2506, 0.1668]], "relaxed_in": "r²SCAN", "starting_structure": "a calculated one from the Alexandria database"}, "ground_state": {"method": "r²SCAN", "program": "our DFT code", "energy_above_hull_meV_per_atom": 71, "magnetic_order": "none"}, "notes_on_the_results": {"notes": ["By Löwdin's projections in our DFT code, Ir1's d orbitals hold 7.91 electrons, and dxy + dx²−y² − (dxz + dyz)/2 − dz² is +0.02, with z along the axis of Vzz; Ir2's d orbitals hold 7.89 electrons, and dxy + dx²−y² − (dxz + dyz)/2 − dz² is −0.02, with z along the axis of Vzz. These counts move charge from anions to cations, so they compare only between sites with like neighbours, and to about 0.03 electron. A positive imbalance makes Vzz more positive, but uneven p orbitals, which aren't counted, often outweigh it.", "The gradient at Ir1 and Ir2 is less sure than the known error says.", "The gradient at Ni is less sure than the known error says. In our repeats of gradients over 0.3 × 10²¹ V/m² that passed our other checks, our DFT code's and VASP's sizes differed by over a quarter at 17 of 48 sites of Ni, against 4% of the sites of most other elements.", "At W1, W2, W3 and Ni, a coarser mesh of k-points may change the gradient by up to a quarter, or by 0.04 × 10²¹ V/m² where it is small."]}, "run_times": {"this_property": ["Our DFT code, r²SCAN single point with electric field gradients (12 atoms, 1,080 k-points): 2.2 min on 4 vCPUs (Intel Xeon).", "Our DFT code, r²SCAN single point with electric field gradients on a coarser k-mesh as a check (12 atoms, 540 k-points): 74 s on 4 vCPUs (Intel Xeon).", "Our DFT code, r²SCAN single point (12 atoms, 540 k-points): 24 s on 16 vCPUs (Intel Xeon).", "Together these used 20 vCPU-minutes."]}}